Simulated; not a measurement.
{"formula": "CuMg2IrO6", "space_group": "P2_1/c", "property": "Bader charges", "method": {"name": "r²SCAN+U (U = 3 eV on Cu), with Bader's analysis of the density", "program": "our DFT code", "known_error": "In our tests on over 100 crystals, our DFT code's and VASP's mean charges of an element differed by 0.01 e in the median, and by about 0.3 e at most, in perchlorates, where our DFT code's match a calculation with all the electrons."}, "notes": ["Sites are numbered by element in the order of the structure's list, and are given only where an element's atoms differ by 0.05 e or more.", "A Bader charge is not an oxidation state: in a salt it's usually smaller, and in an alloy it also counts how the atoms share the space.", "Our own script averages the atoms' charges, and gives any maximum of the density on a bond between two like atoms of a non-metal or metalloid to those atoms.", "The values leave out spin–orbit coupling.", "The remaining notes are on the crystal's structure and ground state.", "The ground state's two gaps alone don't show whether spin–orbit coupling has inverted the bands.", "The magnetic orders were compared without spin–orbit coupling, which is strong on Ir, and can change which is lowest.", "r²SCAN+U can choose the wrong magnetic order, or give one to a crystal that really has none.", "Where Cu is beyond divalent, the gap and the moments can be false: r²SCAN with a U gave both to LaCuO₃, whose films are paramagnetic metals (Wang et al., arXiv:2504.07369, 2025)."], "caution": "The crystal's structure or ground state is in some doubt; see the notes after the results.", "structure": {"cell": {"a": 4.849, "b": 5.119, "c": 9.607, "beta": 119.59}, "sites": [["Cu", "2a", 0, 0, 0], ["Mg", "4e", 0.204, 0.0659, 0.7438], ["Ir", "2d", 0.5, 0, 0.5], ["O", "4e", 0.1251, 0.2031, 0.4286], ["O", "4e", 0.2032, 0.7044, 0.401], ["O", "4e", 0.4638, 0.0882, 0.2981]], "relaxed_in": "r²SCAN+U (U = 3 eV on Cu)", "starting_structure": "a calculated one from the Materials Project"}, "values": {"mean_charges_e": {"Cu": 1.22, "Mg": 1.77, "Ir": 2.25, "O": -1.17}, "charges_of_unlike_sites_e": {"O1": -1.13, "O2": -1.21, "O3": -1.17}, "mean_basin_volumes_Å3": {"Cu": 9.8, "Mg": 4.8, "Ir": 10.6, "O": 12.3}}, "ground_state": {"method": "r²SCAN+U", "program": "our DFT code", "energy_above_hull_meV_per_atom": 47, "magnetic_order": "antiferromagnetic"}, "notes_on_the_results": {"notes": ["The remaining notes are on the crystal's structure and ground state.", "The crystal has moments on Ir, which has no U, and in our tests on such compounds so narrow a gap in r²SCAN+U was typically a seventh of HSE06's."]}, "run_times": {"this_property": ["Our DFT code, r²SCAN+U single point with Bader charges (20 atoms, 432 k-points, spin-polarised): 1.8 min on 16 vCPUs (AMD EPYC)."]}}